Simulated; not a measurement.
{"formula": "Ba2Ru2Ge2C", "space_group": "C2/m", "property": "relaxed structure and formation energy", "method": {"name": "r²SCAN", "program": "dft", "known_error": "On alloys and other crystals with few anions or none in our tests, it missed measured formation enthalpies by 0.05 eV per atom and volumes by 1.5% on average. Its competing phases and elements may have used any of our builds. Put on one zero, their energies agreed within 0.13 meV per atom in nine of ten, but about one magnetic run in fifty ended in another state."}, "notes": ["A learned potential took the relaxation's first steps, and DFT finished it. No distortion of lower symmetry was looked for, except any that an order of spins or orbitals brings, so the crystal may be unstable against one.", "The hull is built from a list of measured and predicted phases of these elements, in the same method. Most of those were relaxed by a learned potential and then loosely by DFT, which in a few left the potential's cell as it was.", "In our tests the cohesive energies of 22 transition metals missed by 0.4 eV per atom on average, and a compound carries its elements' errors in proportion.", "The states at the Fermi level are averaged over about 0.1 eV.", "Our list of phases has no other structure of this formula, so none was compared."], "structure": {"cell": {"a": 11.685, "b": 4.265, "c": 7.864, "beta": 124.65}, "sites": [["Ba", "4i", 0.4413, 0, 0.6838], ["Ru", "4i", 0.1797, 0, 0.0647], ["Ge", "4i", 0.2045, 0, 0.7737], ["C", "2a", 0, 0, 0]], "relaxed_in": "r²SCAN", "before_relaxation": {"source": "a calculated one from the Alexandria database", "space_group": "C2/m", "cell": {"a": 11.787, "b": 4.311, "c": 7.919, "beta": 125.14}, "sites": [["Ba", "4i", 0.4408, 0, 0.6858], ["Ru", "4i", 0.1808, 0, 0.0673], ["Ge", "4i", 0.2021, 0, 0.7718], ["C", "2a", 0, 0, 0]]}}, "values": {"formation_energy_eV_per_atom": -0.485, "energy_above_hull_meV_per_atom": 0, "cohesive_energy_eV_per_atom": 5.06, "band_gap_eV": 0.0, "states_at_fermi_level_per_eV_per_atom": 0.32, "unenhanced_sommerfeld_coefficient_mJ_per_K2_per_mol_of_atoms": 0.75, "density_g_per_cm3": 6.53, "volume_Å3_per_atom": 23.03, "magnetic_order": "none", "dimensions_of_bonding": 3, "is_polar": false, "nearest_neighbours_Å": {"Ru–C": 1.86, "Ru–Ge": 2.46, "Ba–C": 3.04}, "neighbours": {"Ba": "2 C at 3.04 Å, 5 Ge (1 at 3.22, 2 at 3.47 and 2 at 3.66 Å) and 5 Ru (2 at 3.43, 1 at 3.68 and 2 at 3.69 Å) [1 more Ge at 3.91 Å]", "Ru": "1 C at 1.86 Å, 3 Ge at 2.46 Å, 2 Ru at 3.19 Å and 5 Ba (2 at 3.43, 1 at 3.68 and 2 at 3.69 Å)", "Ge": "3 Ru at 2.46 Å and 5 Ba (1 at 3.22, 2 at 3.47 and 2 at 3.66 Å) [1 more Ba at 3.91 Å]", "C": "2 Ru at 1.86 Å (180° apart) and 4 Ba at 3.04 Å [CRu₂Ba₄ octahedron, uneven bonds, angles 85 to 95°]"}, "shortest_distances_of_other_pairs_Å": {"Ge–Ge": 3.75, "Ba–Ba": 3.84}, "lowest_mixture_of_other_formulas": [{"formula": "BaRu2Ge2", "space_group": "Fddd", "share_of_atoms": 0.516, "formation_energy_eV_per_atom": -0.538, "structure_is_from": "the Materials Project"}, {"formula": "Ba2Ge", "space_group": "Pnma", "share_of_atoms": 0.238, "formation_energy_eV_per_atom": -0.64, "structure_is_from": "the Materials Project"}, {"formula": "BaC6", "space_group": "P6_3/mmc", "share_of_atoms": 0.167, "formation_energy_eV_per_atom": -0.142, "structure_is_from": "the Materials Project"}, {"formula": "Ru", "share_of_atoms": 0.079}], "energy_above_that_mixture_meV_per_atom": -32}, "notes_on_the_results": {"notes": ["The strongest bonds, judged by their lengths, form a three-dimensional network, which would be layers without the Ba–Ge bonds of 3.66 Å or more.", "The formation energy is relative to bcc Ba, hcp Ru, diamond Ge and graphite.", "The relaxed crystal is itself among the listed phases, one from Alexandria.", "No moments survive from a start with parallel spins."]}, "run_times": {"relaxation_and_ground_state": ["The learned potential PET-MAD, first guess at the structure, which DFT may not use (7 atoms): 10 s on 4 vCPUs (AMD EPYC).", "r²SCAN single point, 3 runs (7 atoms): from 14 s (72 k-points, spin-polarised) to 21 s (225 k-points, spin-polarised, light settings) on 4 vCPUs (AMD EPYC), summing to 50 s.", "r²SCAN single point (7 atoms, 648 k-points): 13 s on 16 vCPUs (AMD EPYC).", "r²SCAN relaxation (7 atoms, 240 k-points, 5 steps): 13 s on 16 vCPUs (AMD EPYC).", "r²SCAN single point with band energies (7 atoms, 288 k-points, bands at 377 k-points): 12 s on 16 vCPUs (AMD EPYC).", "Together these used 14 vCPU-minutes."]}}